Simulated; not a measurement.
{"property": "adsorption energy", "adsorbate": "BuPO3H2", "adsorbate_name": "butylphosphonic acid", "adsorbate_formula": "C4H11O3P", "surface": "amorphous SiO₂ with 4.1 OH per nm²", "series": ["Adsorption of butyl compounds, BuX, on amorphous SiO₂ with 4.1 OH per nm², changing the head group X", "Adsorption of BuPO3H2 on hydroxylated amorphous oxides, changing the oxide", "Adsorption of BuPO3H2 on the metals, nitrides and oxides that meet in selective deposition, changing the surface", "Adsorption of BuPO3H2 on amorphous SiO₂, changing how the surface is ended"], "definition": "The energy of the slab with one adsorbate, less those of the relaxed clean slab and the free adsorbate, so that a negative one means binding. It has no zero-point, thermal or spin–orbit term.", "method": "Plane-wave PAW DFT, with a dipole correction and Gaussian smearing of 0.01 eV, extrapolated to none. r²SCAN+rVV10 relaxed the slabs at a cutoff of 570 eV with the Γ point. rev-vdW-DF2, RPBE-D3, HSE06-D3 and ωB97M-V are self-consistent single points on those structures, at 510 eV (570 for ωB97M-V). D3 is the dftd3 library's, with zero damping for RPBE and Becke–Johnson damping for HSE06. The free adsorbate is in a box, at Γ, relaxed from a conformer that the learned potential OrbMol chose. The DFT code's cutoffs are the middle of a smooth edge, and its single points have its search for lower electronic states. The slab's runs have no spin, and that with the adsorbate was tested for a magnetic state.", "slab": "The slab was cut from a glass that the learned potential PET-MAD-S 1.6 quenched from the melt, and that r²SCAN+rVV10 relaxed to zero stress. Its lower part is held, and the cut bonds there are capped with H or OH. That potential chose which silanols to condense, and annealed the top, and r²SCAN+rVV10 then chose among several forms. Its cell has 60 O, 29 Si and 12 H, and one adsorbate on one side, which is 0.69 per nm².", "search": "The learned potential PET-MAD with D3 and another learned potential proposed poses from 240 starts and 48 further moves. DFT took a few steps in 10 trials, and went on to relax 4. The search was for the whole molecule, and didn't look for its reactions, whose products may lie much lower. Starts were put in contact, so a barrier may lie between the gas and a structure here.", "known_errors": "Against 14 measured energies of small molecules on hydroxylated silica, r²SCAN+rVV10 failed our check. It missed them by 0.51 eV on average (95% of their mean), mostly binding too strongly, and changes between like cases by 0.30 eV (326%). The other methods' errors in the energies were 83% in rev-vdW-DF2, 78% in RPBE-D3, 101% in HSE06-D3 and 93% in ωB97M-V. All but one of those cases set a powder against the best site of a small patch of glass, which has deep hollows and strained Si. They leave out additions across a Si–O bond, by a rule made after the first results. On quartz, the one crystal, r²SCAN+rVV10's error was 5%. None of those adsorbates had P. In 76 adsorptions of molecules on silicon and, less often, its oxide and nitride, mostly weak ones, the mean differences from our values corrected to CCSD(T) were 8% (0.05 eV) for r²SCAN+rVV10, 10% for rev-vdW-DF2, 12% for ωB97M-V, 15% for RPBE-D3 and 17% for HSE06-D3. In 70 random cases, two searches that were at least as thorough as this one differed by over 0.05 eV in five (by up to 1.2 eV, or about 50%), and in a sixth only one of them found a minimum with the molecule whole. So a lower structure is missed in a few per cent or more. In 25 cases, 1.3 to 2 times the area moved the energy by 0.02 eV on average (1%), and 0.19 at most. In 27 cases on nine crystalline faces, a slab half as thick again moved it by 0.01 eV on average (1%) and 0.08 at most, but on rutile TiO₂(110) the thickness moved it by up to 0.3 eV (12%). ", "notes": ["This is one patch of 1.5 nm² of one glass, whose sites differ from each other and from other patches'. It has strained small rings, and hollows about 5 Å deep.", "The energies here count from a higher, metastable form."], "adsorption_energy_eV": {"r²SCAN+rVV10": -1.6, "rev-vdW-DF2": -1.51, "RPBE-D3": -1.46, "HSE06-D3": -1.7, "ωB97M-V": -1.61}, "agreement": "The 5 functionals agree on the sign. They span 0.24 eV, or 15% of r²SCAN+rVV10's value.", "log10_of_the_desorption_rate_per_s": {"about": "Only an estimate, which takes the binding energy for the barrier. Its prefactor of 1e16 per second is assumed, and could be off by two or three powers of ten. Each 0.1 eV of error in the energy is about another, and r²SCAN+rVV10 mostly binds too strongly, so the true rate is probably higher, and may lie outside the range. A reaction may come first.", "150 °C": {"r²SCAN+rVV10": -3, "range_over_the_functionals": [-4, -1]}, "300 °C": {"r²SCAN+rVV10": 2, "range_over_the_functionals": [1, 3]}}, "in_r²SCAN+rVV10": {"geometry": {"about": "A bond here is a distance within 0.4 Å of the sum of two covalent radii, or 0.3 Å with H.", "binding": "No atom of it is within bonding distance of the surface. It donates 1 hydrogen bond and accepts 2 hydrogen bonds.", "hydrogen_bonds_ang": [{"surface O–H···O": 1.74}, {"surface O–H···O": 1.76}, {"adsorbate O–H···O": 1.78}], "height_of_its_lowest_C_over_the_outermost_O_ang": -0.75, "its_most_changed_bonds_free_and_adsorbed_ang": {"P–O": [[1.468, 1.5], [1.601, 1.581], [1.604, 1.588]], "O–H": [[0.964, 0.984], [0.963, 0.964]]}, "largest_move_in_the_slab_but_for_H_ang": {"O": 0.1}, "shortest_distance_to_its_periodic_images_ang": 5.6}, "parts_of_the_energy_eV": {"straining_the_slab": 0.23, "straining_the_adsorbate": 0.14, "between_its_periodic_images_without_the_slab": -0.01, "joining_the_two_in_those_shapes": -1.96}, "rVV10's_term_within_the_whole_eV": -0.5, "bader_charges_e": {"net_on_the_adsorbate's_atoms": 0.04, "at_its_closest_bonds_before_and_after": {"surface H (which had bonds to 1 O)": [0.63, 0.68], "adsorbate O (which had bonds to 1 P)": [-1.54, -1.54], "adsorbate H (which had bonds to 1 O)": [0.61, 0.65], "surface O (which had bonds to 1 H and 1 Si)": [-1.44, -1.48]}}, "dipole_of_the_free_adsorbate_debye": 1.45, "shift_of_the_vacuum_level_on_adsorption_eV": -0.12, "other_relaxed_structures": [{"binding": "1 of its O is bonded to 1 Si of the surface. It donates 2 hydrogen bonds.", "closest_bonds": ["adsorbate O (which had bonds to 1 P) to surface Si (which had bonds to 4 O), 1.74 Å"], "energy_from_the_same_zero_eV": -1.57}], "structure": {"about": "In Å, from the slab's nearest atom, with z along the outward normal.", "cell_ang": [[12.048, 0.0, 0.0], [-0.184, 12.041, 0.0], [0.0, 0.0, 35.0]], "adsorbate": ["C 3.96 2.19 0.53", "C 3.26 0.85 0.30", "C 4.25 -0.27 0.01", "C 3.61 -1.56 -0.52", "P 2.21 -2.16 0.41", "O 0.90 -1.47 0.24", "O 2.09 -3.69 0.03", "O 2.74 -2.10 1.91", "H 4.70 2.11 1.33", "H 4.50 2.51 -0.37", "H 3.25 2.97 0.80", "H 2.57 0.94 -0.54", "H 2.65 0.60 1.17", "H 4.98 0.06 -0.74", "H 4.83 -0.50 0.91", "H 3.23 -1.42 -1.54", "H 4.33 -2.38 -0.55", "H 1.15 -3.96 -0.08", "H 2.06 -2.26 2.57"], "nearest_atoms_of_the_slab": ["H 0.00 0.00 0.00", "H -0.31 -2.74 0.03", "O -0.60 -3.66 -0.17", "O 2.17 2.67 -2.29", "O 6.42 -3.81 -0.99", "O 1.92 0.02 -3.30", "O -0.69 0.69 -0.10", "O 2.14 -2.63 -3.71", "O 2.46 4.97 -1.07", "O 7.36 2.82 -0.55", "O 7.42 -1.76 0.24", "Si 1.38 1.57 -3.21", "H 7.73 -0.83 0.13", "Si -1.56 -3.82 -1.47", "H 7.27 3.75 -0.78", "O 0.40 3.15 -0.50", "Si 1.36 3.90 -1.57", "O 3.17 -4.96 -2.68", "Si 1.49 -1.23 -4.28", "Si 7.56 -2.67 -1.06", "Si -0.60 1.98 -1.07", "O 7.31 -1.78 -2.43", "O -0.11 1.56 -2.58", "O -1.32 -5.34 -2.04", "O 4.17 4.71 -3.08", "O 0.72 -4.81 -3.52", "O -1.15 -2.69 -2.54", "O 4.95 -5.91 -0.99"]}}, "orbital_levels_from_the_vacuum_eV": {"about": "A thin slab's edges differ from a thick crystal's, and may be those of either face. An empty level within 1.2 eV of the vacuum is left out.", "r²SCAN+rVV10": {"clean_slab_over_the_whole_zone": {"highest_filled": -8.15, "lowest_empty": -1.94}, "free_adsorbate": {"highest_filled": -7.17}, "with_the_adsorbate_on_the_mesh": {"highest_filled": -7.9, "lowest_empty": -1.78, "shares_of_those_on_the_adsorbate": [0.87, 0.06]}}, "HSE06": {"clean_slab_over_the_whole_zone": {"highest_filled": -9.09, "lowest_empty": -1.75}, "free_adsorbate": {"highest_filled": -8.02}, "with_the_adsorbate_on_the_mesh": {"highest_filled": -8.63, "lowest_empty": -1.55, "shares_of_those_on_the_adsorbate": [0.93, 0.05]}}}, "runs_below": "They are those on the slab with its adsorbate, and any that ran out of memory. The references' had like inputs, and are left out with their warnings. The first steps were stopped after six on purpose, which the DFT code can call a failure.", "run_times": ["relaxations with a learned potential, and not DFT (120 atoms): 63 s on one shared H100.", "search for poses with the learned potential PET-MAD-S 1.6.0 and D3 (120 atoms): 1,577 s on 16 vCPUs (AMD EPYC).", "r²SCAN+rVV10 first steps from several poses in the DFT code, 3 runs (120 atoms): 161 to 399 s each on 8 vCPUs (AMD EPYC).", "r²SCAN+rVV10 relaxation, 4 runs (120 atoms): 144 to 277 s each on 8 vCPUs (AMD EPYC).", "run in the DFT code that needed more memory, 2 runs: 95 to 97 s each on 8 vCPUs (AMD EPYC).", "r²SCAN+rVV10 single point, 2 runs (120 atoms): 86 to 126 s each on 16 vCPUs (AMD EPYC).", "rev-vdW-DF2 and RPBE single points (120 atoms): 40 s on 8 vCPUs (AMD EPYC).", "HSE06 single point (120 atoms): 16 s on one H100.", "ωB97M-V single point (120 atoms): 21 s on one H100."]}